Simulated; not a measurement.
{"formula": "ZnWO4", "space_group": "P2/c", "property": "barrier to an ion's migration", "of": {"ion": "Zn", "charge": 2, "mechanism": "vacancy", "path": "the easiest that leads in all three directions"}, "method": {"name": "r²SCAN in a supercell, on paths from nudged elastic bands in the learned potential PET-MAD", "program": "The DFT code, with UPET 0.3.1 and ASE 3.30 for the paths", "known_error": "For doubly charged ions in crystals without moments we have compared only four barriers with measurements, which plain r²SCAN missed by 0.1 to 0.3 eV, three of them too low."}, "notes": ["The barrier is the least energy, above the lowest form of one isolated vacancy, at which the hops that were found join into one network in three directions. The energy to make the vacancy, its binding to other defects, and zero-point motion are left out.", "The supercell has 48 atoms and repeats every 8.8 Å, with the crystal's lattice held. The vacancy is made by removing Zn²⁺, against a uniform background charge, so no polaron goes with it.", "The potential's own values come from structures that the learned potential PET-MAD relaxed and DFT didn't. The potential was trained on r²SCAN, and has no notion of charge.", "The limiting hop is that of DFT's path, and needn't be the one that sets the potential's own barrier.", "Within one search, any second potential only recalculates the energies, with no atom moved, and its figures aren't given here.", "Fixed settings of the search for hops, unless a run says otherwise: BFGS relaxes the defect's forms to 0.015 eV/Å or for 150 steps, whichever comes first. A band starts with 5 to 9 images between its ends, and has springs of 1 eV/Å² and the improved tangent. FIRE moves it to 0.3 eV/Å or for 25 steps, and then, with its top image climbing and looser limits for the others, to 0.04 eV/Å or for 80 steps. A band that passes a resting place is split there. A top image that hasn't settled is then moved on its own, by BFGS. A hop is given up if its ends relax to other places, if over 0.12 eV/Å is left on its top image, or if an atom jumps over 2.2 Å between images. In a larger cell BFGS relaxes each form and saddle to 0.01 eV/Å or for 110 steps, with a saddle kept from moving along its band. Any band still running 120 minutes into the search is stopped, and so is any relaxation at 180 minutes.", "Fixed settings of DFT's correction of a hop: it takes up to 10 quasi-Newton steps, which start from the potential's force constants and move no atom over 0.2 Å. They end once the next is predicted to change the energy by under 0.02 eV, or 0.06 after the last that is allowed, and that change is added. A saddle whose first forces reach 0.15 eV/Å (rms) is also tested by a step off it.", "The values leave out spin–orbit coupling.", "The remaining notes are on the crystal's structure and ground state.", "In a wide-gap oxide of Ti, V, Nb, Ta, Mo or W, the gap in r²SCAN is typically 0 to 15% below the measured edge of absorption, by our tests."], "caution": "Some of these results are doubtful; see the notes after them.", "structure": {"cell": {"a": 4.675, "b": 5.725, "c": 4.912, "beta": 90.57}, "sites": [["Zn", "2e", 0, 0.1797, 0.25], ["W", "2f", 0.5, 0.683, 0.25], ["O", "4g", 0.2438, 0.124, 0.5969], ["O", "4g", 0.2832, 0.394, 0.0635]], "relaxed_in": "r²SCAN", "starting_structure": "a measured one from the Crystallography Open Database"}, "values": {"barrier_in_all_three_directions_eV": 2.02, "hops_calculated_in_DFT": [{"between": "two Zn sites", "length_Å": 4.67, "direction": "along a", "saddle_above_the_lowest_form_eV": 1.98}, {"between": "two Zn sites", "length_Å": 4.41, "direction": "in the bc plane", "saddle_above_the_lowest_form_eV": 2.02}], "neighbours_of_the_moving_ion": {"at_the_limiting_saddle": "3 O at 1.80 to 1.97 Å", "nearest_other_atom_there": "O at 2.51 Å", "nearest_O_there_had_they_not_moved": "1.55 to 1.96 Å", "nearest_O_when_it_is_on_its_lattice_site": "6 at 2.03 to 2.21 Å"}, "by_the_learned_potential_alone": {"barrier_in_all_three_directions_without_size_correction_eV": null, "energies_along_the_limiting_hop_without_size_correction_eV": [0.0, 0.29, 0.84, 1.36, 1.59, 1.78, 1.89, 1.42, 0.75, 0.3, 0.0], "limiting_hop_bows_by_Å": 0.8}}, "ground_state": {"method": "r²SCAN", "program": "dft", "energy_above_hull_meV_per_atom": 0, "magnetic_order": "none"}, "notes_on_the_results": {"notes": ["The path also needs 1 other kind of hop, with a lower saddle, which this calculation left to the potential.", "The barrier isn't corrected for the strain between the defect and its periodic copies, which is often worth 0.1 eV. The potential's correction, from a cell of 288 atoms (15.1 Å), wasn't applied, since its energies, on structures that it relaxed and DFT didn't, shift there against each other by up to 0.24 eV, which is more than strain would explain, so the cell's size may matter more than usual. By a sum over point charges, the charge's interaction with its copies makes the barrier too high by about 2.0 eV divided by the static permittivity, which wasn't calculated.", "On the potential's vacancy and saddle, r²SCAN found forces of 0.18 eV/Å (rms). Relaxing them in r²SCAN moved atoms by up to 0.09 Å. That took 1 step for the vacancy and 1 step for the saddle.", "The easiest path, which crosses the crystal along c, takes 1.45 eV, by a calculation that rests partly on structures which only the potential relaxed.", "The potential's own barrier has no value, since the top of a hop that may decide the barrier changes from 1.32 to 1.08 eV between supercells of 48 and 288 atoms. Taken as they stand, its energies give 1.95 eV in this supercell.", "The search follows a limited number of forms and hops, and can miss a lower path. Of 7 candidate hops, 4 were followed to a saddle.", "The remaining notes are on the crystal's structure and ground state.", "Learned potentials relaxed some other structures of this formula and put them higher, and DFT didn't calculate them, so one may still be lower."]}, "run_times": {"this_property": ["The learned potential PET-MAD, relaxations and nudged elastic bands for a vacancy's hops (47 atoms, at least 4 paths, minima and saddles relaxed again with 287 atoms): 4.2 min on 16 vCPUs (AMD EPYC).", "The learned potential PET-MAD, finite-difference Hessian to precondition DFT's steps, 3 runs (47 atoms): 41 to 44 s each on 4 vCPUs (AMD EPYC), summing to 2.1 min.", "r²SCAN single point, 10 runs (47 atoms, 1 k-point, charged cell): 11 to 35 s each on 4 vCPUs, summing to 4.6 min.", "Together these used 95 vCPU-minutes."]}}